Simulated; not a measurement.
{"formula": "CdZnO2", "space_group": "P2_1", "property": "orbital make-up of the electronic states", "method": {"name": "r²SCAN, with Löwdin's projections of the states", "program": "our DFT code", "known_error": "In our tests on 61 crystals, our DFT code and VASP agreed within 0.05 eV on a centre and 1 point on a share nine times in ten, but another choice of orbitals often changes a share by 10 to 60% of itself, and typically moves a centre by 0.1 eV, or by 0.3 for an early metal's d and 0.7 for a metal's p."}, "notes": ["Our DFT code projects the states on free atoms' orbitals, made orthogonal by Löwdin's method, and our own script averages over energy, so counts and shares are approximate.", "A shell's centre is the mean energy of the middle 80% of its filled states, over all its element's atoms, and its marks are the means around their 10% and 90% points. Its count includes its share of the bonds, so a formally empty shell has one too.", "What a shell has below the lowest energy that is counted, as in the 2s bands of N, O and F, is left out, so its count can be short.", "In our tests against measurement (in arXiv:1505.05245 and arXiv:2007.11150), r²SCAN put the d states of Zn and Cd 1.6 to 3.2 eV too high.", "Energies are from the valence-band top, and states are counted down to −12 eV, or −17 for Cd 4d and Zn 3d. A shell may have gaps between its marks, so its centre is a mean and needn't be a level. Weight in a distant band can pull a mark far out, and the centre too.", "The shares of the highest filled and the lowest empty state are means over any states that are degenerate with them. Those within 0.3 eV can differ, since a flatter band nearby can outweigh that state.", "The remaining notes are on the crystal's structure and ground state.", "The gap of an oxide of Zn, Cd, In or tetravalent Sn in r²SCAN is often half the real one."], "caution": "Some of these results are doubtful; see the notes after them.", "values": {"filled_shells": {"Cd 4d": {"electrons_per_atom": 9.9, "centre_eV": -6.97, "lower_mark_eV": -7.5, "upper_mark_eV": -5.3}, "Zn 3d": {"electrons_per_atom": 9.9, "centre_eV": -4.66, "lower_mark_eV": -5.5, "upper_mark_eV": -2.4}, "O 2p": {"electrons_per_atom": 5.3, "centre_eV": -2.44, "lower_mark_eV": -5.9, "upper_mark_eV": -0.5}}, "shares_within_0.3_eV_of_the_valence_band_top_percent": {"O 2p": 84, "Zn 3d": 8, "Cd 4d": 6, "the rest": 2}, "shares_within_0.3_eV_of_the_conduction_band_bottom_percent": {"O 2p": 13, "Zn 3d": 1, "Cd 4d": 1, "the rest": 85}, "shares_of_the_highest_filled_state_percent": {"O 2p": 86, "Zn 3d": 7, "Cd 4d": 6, "the rest": 1}, "shares_of_the_lowest_empty_state_percent": {"O 2p": 3, "Cd 4d": 1, "the rest": 96}}, "structure": {"cell": {"a": 3.071, "b": 5.364, "c": 6.122, "beta": 96.92}, "sites": [["Cd", "2a", 0.0382, 0, 0.1223], ["Zn", "2a", 0.3167, 0.9695, 0.5982], ["O", "2a", 0.2306, 0.3342, 0.5809], ["O", "2a", 0.459, 0.8204, 0.8863]], "relaxed_in": "r²SCAN", "starting_structure": "a calculated one from the Alexandria database"}, "ground_state": {"method": "r²SCAN", "program": "our DFT code", "energy_above_hull_meV_per_atom": 94, "magnetic_order": "none"}, "notes_on_the_results": {"notes": ["At the conduction-band bottom the band is so light that few k-points lie near it, so the shares within 0.3 eV of it may be off by 10 points.", "The rest of the states lies in shells that aren't named, such as most elements' outer s, or in no orbital, as between the atoms. At the conduction-band bottom it is so large that the named shells are a poor description. Most metals' empty p shells aren't projected on, so their neighbours' counts and shares take in part of that weight.", "The remaining notes are on the crystal's structure and ground state.", "Another structure of this formula, one from Alexandria in space group Pna2_1, lies 53 meV per atom below the crystal."]}, "run_times": {"this_property": ["Our DFT code, r²SCAN single point with density of states (8 atoms, 300 k-points, 1,782-point k-mesh for the density of states): 34 s on 16 vCPUs (AMD EPYC)."]}}